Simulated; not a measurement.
{"formula": "InGa2Sn4", "space_group": "Cmmm", "property": "electric field gradients and quadrupole couplings", "method": {"name": "r²SCAN", "program": "dft", "known_error": "In our tests on 74 crystals, 83 quadrupole couplings of various elements lay typically 10% from the measured ones, and within 25% four times in five, though small ones can be far off."}, "notes": ["The gradients are for atoms at rest. Vzz is the tensor's principal value of largest size. A coupling is the size of eQVzz/h, for the isotope's tabulated quadrupole moment Q (Stone, IAEA, INDC(NDS)-0833, 2021). A site's number counts its element's sites in the structure's order.", "Spin–orbit coupling is left out, which can move the gradients at and beside In and Sn. In our tests it moved some heavy elements' by next to nothing, and Bi's in Bi₂Se₃ by over half.", "The remaining notes are on the crystal's structure and ground state.", "r²SCAN puts grey tin, the reference for Sn, about 0.1 eV per atom too far below white tin, the metal (against the real difference in Mehl et al., arXiv:2010.07168). So a metal's formation energy can be about 0.1 eV too high for each Sn atom, as our fit to measured intermetallics also finds, with a wide scatter. That changes its energy above the hull only where elemental Sn is a competing phase."], "caution": "Some of these results are doubtful; see the notes after them.", "values": {"sites": {"In": {"Vzz_1e21_V_per_m2": 12.3, "asymmetry": 0.86, "isotope": "115In", "quadrupole_coupling_size_MHz": 230, "highest_NQR_line_MHz": 35.8}, "Ga": {"Vzz_1e21_V_per_m2": 3.04, "asymmetry": 0.51, "Vzz_axis": "along c", "isotope": "69Ga", "quadrupole_coupling_size_MHz": 12.6, "highest_NQR_line_MHz": 6.56}, "Sn1": {"Vzz_1e21_V_per_m2": -2.61, "asymmetry": 0.73}, "Sn2": {"Vzz_1e21_V_per_m2": -10.9, "asymmetry": 0.33}}}, "structure": {"cell": {"a": 5.59, "b": 11.69, "c": 5.438}, "sites": [["In", "2a", 0, 0, 0], ["Ga", "4j", 0, 0.391, 0.5], ["Sn", "4i", 0, 0.3086, 0], ["Sn", "4j", 0, 0.1401, 0.5]], "relaxed_in": "r²SCAN", "starting_structure": "a calculated one from the Alexandria database"}, "ground_state": {"method": "r²SCAN", "program": "dft", "energy_above_hull_meV_per_atom": 165, "magnetic_order": "none"}, "notes_on_the_results": {"notes": ["By Löwdin's projections, Ga's p orbital along the axis of Vzz holds 0.66 electrons, and the two across it 0.71 each on average. These counts move charge from anions to cations, so they compare only between sites with like neighbours, and to about 0.03 electron. In our tests an imbalance of under 0.2 electron followed the gradient poorly.", "At In, Sn1 and Sn2, a coarser mesh of k-points may change the gradient by up to a quarter, or by 0.04 × 10²¹ V/m² where it is small.", "Where the asymmetry is near 1, Vzz's sign and axis say little."]}, "run_times": {"this_property": ["r²SCAN single point with electric field gradients, 2 runs (7 atoms): 10 s (1,024 k-points) and 12 s (2,200 k-points) on 16 vCPUs (AMD EPYC).", "r²SCAN single point (7 atoms, 504 k-points): 14 s on 4 vCPUs (AMD EPYC).", "Together these used 6.8 vCPU-minutes."]}}